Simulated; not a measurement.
{"formula": "TlTa(PO4)2", "space_group": "C2/m", "property": "electric field gradients and quadrupole couplings", "method": {"name": "r²SCAN", "program": "dft", "known_error": "In our tests on 74 crystals, 83 quadrupole couplings of various elements lay typically 10% from the measured ones, and within 25% four times in five, though small ones can be far off."}, "notes": ["The gradients are for atoms at rest. Vzz is the tensor's principal value of largest size. A coupling is the size of eQVzz/h, for the isotope's tabulated quadrupole moment Q (Stone, IAEA, INDC(NDS)-0833, 2021). A site's number counts its element's sites in the structure's order.", "Spin–orbit coupling is left out, which can move the gradients at and beside Tl and Ta. In our tests it moved some heavy elements' by next to nothing, and Bi's in Bi₂Se₃ by over half.", "We haven't compared a gradient at Tl with measurement, so the known error doesn't cover it.", "The remaining notes are on the crystal's structure and ground state.", "In a wide-gap oxide of Ti, V, Nb, Ta, Mo or W, the gap in r²SCAN is typically 0 to 15% below the measured edge of absorption, by our tests."], "caution": "Some of these results are doubtful; see the notes after them.", "structure": {"cell": {"a": 8.645, "b": 5.238, "c": 8.365, "beta": 92.91}, "sites": [["Tl", "2a", 0, 0, 0], ["Ta", "2c", 0, 0, 0.5], ["P", "4i", 0.3561, 0, 0.7044], ["O", "4i", 0.2136, 0, 0.5826], ["O", "4i", 0.3162, 0, 0.8741], ["O", "8j", 0.0465, 0.2633, 0.341]], "relaxed_in": "r²SCAN", "starting_structure": "a calculated one from the Open Quantum Materials Database"}, "values": {"sites": {"Tl": {"Vzz_1e21_V_per_m2": -5.0, "asymmetry": 0.85}, "Ta": {"Vzz_1e21_V_per_m2": -6.94, "asymmetry": 0.78, "isotope": "181Ta", "quadrupole_coupling_size_MHz": 532, "highest_NQR_line_MHz": 107}, "P": {"Vzz_1e21_V_per_m2": -5.53, "asymmetry": 0.14}, "O1": {"Vzz_1e21_V_per_m2": 9.56, "asymmetry": 0.01, "Vzz_axis": "towards a neighbouring P", "isotope": "17O", "quadrupole_coupling_size_MHz": 5.92, "highest_NQR_line_MHz": 1.78}, "O2": {"Vzz_1e21_V_per_m2": 7.2, "asymmetry": 0.07, "Vzz_axis": "towards a neighbouring P", "isotope": "17O", "quadrupole_coupling_size_MHz": 4.46, "highest_NQR_line_MHz": 1.34}, "O3": {"Vzz_1e21_V_per_m2": 9.57, "asymmetry": 0.07, "Vzz_axis": "towards a neighbouring P", "isotope": "17O", "quadrupole_coupling_size_MHz": 5.93, "highest_NQR_line_MHz": 1.78}}}, "ground_state": {"method": "r²SCAN", "program": "dft", "energy_above_hull_meV_per_atom": 0, "magnetic_order": "none"}, "notes_on_the_results": {"notes": ["By Löwdin's projections, O1's p orbital along the axis of Vzz holds 1.54 electrons, and the two across it 1.76 each on average; O2's p orbital along the axis of Vzz holds 1.56 electrons, and the two across it 1.74 each on average; O3's p orbital along the axis of Vzz holds 1.54 electrons, and the two across it 1.76 each on average. These counts move charge from anions to cations, so they compare only between sites with like neighbours, and to about 0.03 electron. In our tests such counts followed large changes of a gradient, but not always those of about 10%.", "Where the asymmetry is near 1, Vzz's sign and axis say little.", "The remaining notes are on the crystal's structure and ground state.", "An estimate puts this formula's other structure higher. It rests on a stored DFT result in the DFT code's r²SCAN+rVV10, shifted by a fit to the scale of the DFT code's r²SCAN. Only the shift depends on a structure that a learned potential relaxed."]}, "run_times": {"this_property": ["r²SCAN single point with electric field gradients (12 atoms, 243 k-points): 23 s on 4 vCPUs (Intel Xeon).", "r²SCAN single point (12 atoms, 243 k-points): 77 s on 4 vCPUs (Intel Xeon).", "Together these used 6.7 vCPU-minutes."]}}